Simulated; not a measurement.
{"formula": "PbNp2O8", "space_group": "C2/m", "property": "refractive index and optical absorption", "method": {"name": "r²SCAN with spin–orbit coupling, by independent particles, with the shift that would give HSE06's gap without the coupling, and without excitons, local fields or phonons", "program": "dft", "known_error": "In our tests it missed 15 measured gaps of compounds of Tl, Pb or Bi by 0.4 eV on average, mostly too low, and eight refractive indices were 4% too high."}, "notes": ["Each transition is smeared by 0.1 eV, which limits how well an onset is placed.", "The remaining notes are on the crystal's structure and ground state.", "The ground state's two gaps alone don't show whether spin–orbit coupling has inverted the bands.", "Where empty 5f levels set the gap, that in r²SCAN can be far narrower than a hybrid functional's, and we haven't tested it against measurement.", "With spin–orbit coupling a gap in r²SCAN is usually too narrow, unless the bands are inverted, so it needn't be nearer the real one than the gap without."], "caution": "Some of these results are doubtful; see the notes after them.", "structure": {"cell": {"a": 9.296, "b": 6.791, "c": 5.735, "beta": 102.6}, "sites": [["Pb", "2a", 0, 0, 0], ["Np", "4i", 0.2972, 0, 0.5407], ["O", "4i", 0.2077, 0, 0.7899], ["O", "4i", 0.3948, 0, 0.3007], ["O", "8j", 0.1375, 0.2034, 0.3429]], "relaxed_in": "r²SCAN", "starting_structure": "a calculated one from the Alexandria database"}, "values": {"refractive_index_at_long_wavelengths": 2.47, "electronic_permittivity": 6.1, "refractive_index_at_589_nm": 3.01, "refractive_index_at_589_nm_by_polarisation": {"at 28° from a": 2.47, "at 41° from c": 2.75, "along b": 3.67}, "birefringence_at_long_wavelengths": 0.488, "birefringence_at_589_nm": 1.198, "abbe_number": null, "onset_of_direct_absorption_at_1_per_μm_eV": 2.0, "onset_above_band_gap_eV": 0.23, "onset_of_direct_absorption_at_10_per_μm_eV": 2.34, "direct_absorption_at_589_nm_per_μm": 2.9, "efficiency_of_an_ideal_solar_cell_0.5_μm_thick_by_direct_absorption_percent": 20.4}, "ground_state": {"method": "r²SCAN", "program": "dft", "energy_above_hull_meV_per_atom": 125, "magnetic_order": "none"}, "notes_on_the_results": {"notes": ["Every transition is moved up by 1.24 eV, which without the coupling would make the least direct gap 2.20 eV, as in HSE06. The coupling narrows r²SCAN's least direct gap by 0.32 eV, to 0.65 eV, which the shift makes 1.89 eV. It narrows r²SCAN's band gap by 0.34 eV, and the same change turns the 2.11 eV in HSE06 into 1.77 eV.", "The absorption at 589 nm is rough: near that height above the edge, a sum on this k-mesh without the coupling is up to 130% off the converged absorption. The absorption that is given below without the coupling is the converged one.", "Some polarisation reaches 1 per μm at 1.95 eV, and at 2.13 eV all of them do, a spread of 0.18 eV. The first polarisation lies along b and the last at 30° from a, 90° apart.", "Up to 9 eV, the mean ε₂, smoothed by 0.1 eV, has peaks of 5.3 at 2.8 eV, 5.4 at 3.5 eV, 4.2 at 7.2 eV and 3.8 at 8.6 eV.", "Light of 589 nm lies above the direct gap, so the index there is the real part of a complex one, which we haven't tested and which can change fast with the wavelength. The mean index rises by 0.2132 from 656 to 486 nm, for an Abbe number of 9.4, which doesn't count, since the crystal absorbs at or near those wavelengths.", "Sunlight (AM1.5G) offers 20.4 mA/cm² above the band gap of 1.77 eV, of which a film 500 nm thick on a mirror, with no reflection at its front, absorbs 15.2 by direct transitions. With only the radiative loss of a perfect absorber with that gap, a film's efficiency would be 20.4%. That is as uncertain as the absorption near the edge.", "Without the coupling, by the same functional and shift, absorption would reach 1 per μm at 2.32 eV, which is 0.21 eV above its band gap of 2.11 eV; the spread between polarisations would be 0.37 eV; the index at 589 nm would be 2.73; a film's efficiency would be 15.0%.", "With an empty 5f shell, the real absorption can begin far under HSE06's gap. UO₃'s begins about 1 eV under it (Wei et al., Chem. Sci. 16, 6744, 2025), and uranyl salts absorb from 2.5 eV (Skrodzki et al., Sci. Rep. 8, 11629, 2018), though our HSE06 gives UO₂F₂ a gap of 5.0 eV. The shift exceeds the unshifted direct gap with the coupling, so the strength of the absorption near the edge is uncertain. r²SCAN misplaces the f levels of Np, so the transitions from or to them are unreliable."]}, "run_times": {"this_property": ["r²SCAN single point (11 atoms, 60 k-points): 17 s on 4 vCPUs (Intel Xeon).", "HSE06 single point with band energies (11 atoms, 80 k-points, bands at 3 k-points): 2.0 min on 16 vCPUs (Intel Xeon).", "r²SCAN+SOC single point with band energies (11 atoms, 80 k-points, with a search for the band edges over many further k-points): 2.6 min on 16 vCPUs (Intel Xeon).", "r²SCAN+SOC ground state and band symmetries (11 atoms, 6×6×6 k-mesh): 88 s on 16 vCPUs (Intel Xeon).", "r²SCAN+SOC single point with independent-particle optics (11 atoms, 324 k-points, 2,592-point k-mesh for the optics, 122 empty bands): 25 min on 32 vCPUs (Intel Xeon).", "r²SCAN single point with independent-particle optics (11 atoms, 324 k-points, 2,592-point k-mesh for the optics, 61 empty bands): 3.2 min on 16 vCPUs (Intel Xeon).", "r²SCAN single point with independent-particle optics (11 atoms, 180 k-points, 61 empty bands, k·p interpolation between the k-points): 20 min on 4 vCPUs (Intel Xeon).", "Together these used 17 vCPU-hours."]}}